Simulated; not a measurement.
{"property": "core-level binding energies and their shifts (XPS)", "surface": "bare Ir(111)", "species": "WCl5 (tungsten pentachloride), adsorbed whole. Its W is bonded to 3 Ir of the surface; 4 of its Cl are each bonded to 1 Ir of the surface.", "structure_from": "r²SCAN+rVV10 in our DFT code relaxed it, after a search with a learned potential. It's the lowest structure found in which the adsorbate stays whole, and its reactions, which may lead lower, weren't searched for. In that functional it lies at -3.76 eV from the clean slab and the free adsorbate.", "series": ["Core levels after adsorption of compounds of W on bare Ir(111), changing the ligands", "Core levels after adsorption of the compounds MCl5 on bare Ir(111), changing the central atom M", "Core levels after adsorption of WCl5 on the close-packed faces of bare metals, changing the metal"], "slab": "The slab was cut from the bulk crystal, with 4 atomic layers. The lowest 2 are held at the bulk's places. Here its cell has 64 Ir, W and 5 Cl in all, on 1.02 nm², which makes 0.98 of the added species per nm².", "definition": "A binding energy is the energy that takes one electron out of that atom's core shell, with the other electrons relaxed and the nuclei held, as in the main line of an X-ray photoelectron spectrum (XPS). It counts from the Fermi level. For a shift from a gas, the clean face's work function is added. A shift is this line less the other, so that a positive one is a higher binding energy. Its initial-state part is the change in the depth of the shell's Kohn–Sham level without a hole, and its final-state part is the rest, which is negative where the hole is better screened. Satellites, multiplets and vibrations are left out.", "method": "Plane-wave PAW DFT in VASP 6.6.1, in r²SCAN, RPBE and PBEsol, all on that one structure, with a cutoff of 450 eV, real-space projectors, Gaussian smearing of 0.15 eV, a shifted 3×3 mesh, and the Coulomb kernel cut off across the vacuum. The PAW files are Ir, W_sv_GW and Cl_GW. Each energy is the difference of two self-consistent total energies, with and without the hole (ΔSCF). The hole is spherical and has no spin, and the rest of the core is frozen. The runs are spin-polarised, with a free moment. The electron goes to the Fermi level. Our own classical correction, for a charge and its mirror image with the calculated dipole, takes out the repulsion of the hole's periodic images. Where a run lost the species' moment, it was started again with a moment held at first and then freed, and the lower state is used, unless that start failed or strongly magnetised the slab. Charges are Bader's, from critic2, and count the hole's own. They're only a rough guide to a shift, since a hole makes its atom's basin swell, and the border between two atoms of one element moves easily. So a species' gain of Bader electrons overstates what the hole draws from the slab, most of all where its atom is bonded to the surface. A bond here is a distance within about 0.4 Å of the sum of two covalent radii.", "scale": "The calculation gives only differences, so each functional is made to match one measured line of each element, which no shift depends on: W 4f7/2 at 31.4 eV from the Fermi level in tungsten (as given by the X-Ray Data Booklet); Cl 2p3/2 at 207.39 eV in HCl gas (as given by Beach, 1985); Ir 4f7/2 at 60.8 eV from the Fermi level in iridium (as given by the X-Ray Data Booklet).", "known_errors": "Our lab check was on faces of metals, clean and with atoms or small molecules. r²SCAN missed 19 measured shifts of the substrate's own top atoms by 0.07 eV on average, or 20% of their mean size (RPBE by 0.06 eV and PBEsol by 0.06 eV), and by 0.1 at most, and had the right sign in 15 of the 15 of 0.2 eV or more. It missed 34 binding energies by 0.20 eV on average, or 0.05% (RPBE by 0.26 eV and PBEsol by 0.27 eV), and by 0.7 at most. In a change of those from one species or surface to another it missed by 0.29 eV, or 23% of the changes' mean size. That met our own marks. It had no case like this one, with such a species on this sort of substrate, so these values' errors may be larger. A transition metal's own line in a compound is less sure: r²SCAN missed 6 measured shifts of Ti, Cr, Fe and Co between gases by 0.45 eV on average, or 18% (HSE06 by 0.30 eV). The scale of W is set in a metallic crystal, and carries over to other materials less well. On such scales r²SCAN's binding energies of gases were off from measurements by -0.1 to +0.1 eV for Sn, -1.2 to -0.3 eV for Ti, -1.1 to -0.3 eV for Cr, +0.3 to +0.4 eV for Fe and +0.2 to +0.9 eV for Co (at most 0.3%), and no other element was tested. A distance between such a line and another element's has that error too, and shifts between like compounds should be surer. On the molecules by which we chose the PAW files, r²SCAN's shifts differed on average from those of all-electron PySCF, whose whole core relaxes, by 0.07 eV for W (1%; 4 molecules; 0.03 eV in the final-state part alone) and 0.09 eV for Cl (3%; 7 molecules; 0.03 eV in the final-state part alone). No all-electron calculation has tested the frozen core of Ir. In tests on Al, Cu or Ru, a line moved by 0.02 eV on average and 0.07 at most with the holes twice as far apart, at the same coverage (6 holes, in PBEsol); by 0.01 eV on average and 0.02 at most with a finer k-mesh (6 holes, in PBEsol); by 0.04 eV on average and 0.14 at most with a cutoff of 600 eV and exact projectors (6 holes, in r²SCAN). At the top of a tall species the holes' distance moved one by 0.11 eV. No thicker slab of a metal was tested. No shift of a surface species from a free molecule was checked against measurements, and such a one also has the error of the face's vacuum level. The lines are for this coverage, and include the field of the species in the other cells. In three PBEsol tests outside metals, a quarter of the coverage moved a line by 0.14 to 0.37 eV, or 14 to 27% of the species' change to the vacuum level. A line also depends on its structure: bonds 0.02 Å shorter moved one molecule's Hf 4f by 0.22 eV.", "substrate": {"about": "Its own lines are of a hole in a supercell of 64 atoms of the bulk crystal, at the slab's calculated lattice. The scales' crystals have lattices of their own, so even a pure metal's line can differ a little from the one that sets its scale.", "binding_energy_eV": {"Ir 4f7/2": {"r²SCAN": 60.81, "RPBE": 60.81, "PBEsol": 60.81}}, "clean_face's_work_function_eV": {"r²SCAN": 5.56, "RPBE": 5.35, "PBEsol": 5.64}, "work_function_with_the_species_in_r²SCAN_eV": 5.82}, "lines": [{"line": "W 4f7/2", "atom": "W1", "which_is": "W in WCl5, bonded to 5 Cl, and to 3 Ir of the surface", "atoms_like_it_with_itself": 1, "bond_lengths_ang": {"Cl": [2.32, 2.4, 2.41, 2.54, 2.55], "surface Ir": [2.48, 2.77, 2.8]}, "height_over_the_clean_face's_outermost_heavy_atom_ang": 2.2, "doubt": "The atom has a moment, so its measured line is split by the hole's spin, and this is only about the mean of those parts.", "binding_energy_eV": {"r²SCAN": 32.44, "RPBE": 32.38, "PBEsol": 32.38}, "shifts": [{"from": "free WF6's W bonded to 6 F", "eV": {"r²SCAN": -7.87, "RPBE": -7.45, "PBEsol": -7.16}, "initial-state_part_in_r²SCAN_eV": -3.63, "final-state_part_in_r²SCAN_eV": -4.24}], "in_r²SCAN": {"bader_charge_without_and_with_the_hole_e": [1.81, 1.38], "species'_gain_of_bader_electrons_with_the_hole": 1.2, "moment_without_and_with_the_hole_muB": [0.65, 0.74], "correction_for_the_hole's_images_already_included_eV": 0.0}}, {"line": "Cl 2p3/2", "atom": "Cl2", "which_is": "Cl in WCl5, bonded to W, and to Ir of the surface", "atoms_like_it_with_itself": 2, "bond_lengths_ang": {"W": [2.55], "surface Ir": [2.4]}, "height_over_the_clean_face's_outermost_heavy_atom_ang": 2.4, "binding_energy_eV": {"r²SCAN": 198.08, "RPBE": 198.25, "PBEsol": 198.32}, "shifts": [{"from": "free HCl's Cl bonded to H", "eV": {"r²SCAN": -3.74, "RPBE": -3.79, "PBEsol": -3.43}, "initial-state_part_in_r²SCAN_eV": 0.65, "final-state_part_in_r²SCAN_eV": -4.39}], "in_r²SCAN": {"bader_charge_without_and_with_the_hole_e": [-0.43, 0.01], "species'_gain_of_bader_electrons_with_the_hole": 0.71, "correction_for_the_hole's_images_already_included_eV": -0.01}}, {"line": "Cl 2p3/2", "atom": "Cl3", "which_is": "Cl in WCl5, bonded to W, and to Ir of the surface", "atoms_like_it_with_itself": 2, "bond_lengths_ang": {"W": [2.4], "surface Ir": [2.4]}, "height_over_the_clean_face's_outermost_heavy_atom_ang": 2.5, "binding_energy_eV": {"r²SCAN": 198.47, "RPBE": 198.59, "PBEsol": 198.65}, "shifts": [{"from": "free HCl's Cl bonded to H", "eV": {"r²SCAN": -3.36, "RPBE": -3.45, "PBEsol": -3.09}, "initial-state_part_in_r²SCAN_eV": 1.03, "final-state_part_in_r²SCAN_eV": -4.39}], "in_r²SCAN": {"bader_charge_without_and_with_the_hole_e": [-0.41, 0.01], "species'_gain_of_bader_electrons_with_the_hole": 0.75, "correction_for_the_hole's_images_already_included_eV": -0.01}}, {"line": "Cl 2p3/2", "atom": "Cl4", "which_is": "Cl in WCl5, bonded to W", "atoms_like_it_with_itself": 1, "bond_lengths_ang": {"W": [2.32]}, "height_over_the_clean_face's_outermost_heavy_atom_ang": 4.5, "doubt": "The hole draws much of an electron from the slab, although it lies over 4 Å above the surface. That state may be weak in a spectrum, whose main line would then lie higher.", "binding_energy_eV": {"r²SCAN": 197.55, "RPBE": 197.76, "PBEsol": 197.83}, "shifts": [{"from": "free HCl's Cl bonded to H", "eV": {"r²SCAN": -4.27, "RPBE": -4.28, "PBEsol": -3.92}, "initial-state_part_in_r²SCAN_eV": -0.43, "final-state_part_in_r²SCAN_eV": -3.84}], "in_r²SCAN": {"bader_charge_without_and_with_the_hole_e": [-0.51, 0.04], "species'_gain_of_bader_electrons_with_the_hole": 0.89, "correction_for_the_hole's_images_already_included_eV": -0.1}}, {"line": "Ir 4f7/2", "atom": "Ir5", "which_is": "surface Ir bonded to 9 Ir, and to Cl and W of the species", "atoms_like_it_with_itself": 2, "bond_lengths_ang": {"Ir": "2.69 to 2.81", "species Cl": [2.4], "species W": [2.8]}, "height_over_the_clean_face's_outermost_heavy_atom_ang": 0.1, "binding_energy_eV": {"r²SCAN": 60.61, "RPBE": 60.62, "PBEsol": 60.63}, "shifts": [{"from": "the substrate's own line", "eV": {"r²SCAN": -0.2, "RPBE": -0.19, "PBEsol": -0.17}, "initial-state_part_in_r²SCAN_eV": -0.36, "final-state_part_in_r²SCAN_eV": 0.16}], "in_r²SCAN": {"bader_charge_without_and_with_the_hole_e": [-0.01, -0.16], "correction_for_the_hole's_images_already_included_eV": 0.0}}, {"line": "Ir 4f7/2", "atom": "Ir6", "which_is": "surface Ir bonded to 9 Ir, and to W of the species", "atoms_like_it_with_itself": 1, "bond_lengths_ang": {"Ir": "2.68 to 2.81", "species W": [2.48]}, "height_over_the_clean_face's_outermost_heavy_atom_ang": 0.0, "binding_energy_eV": {"r²SCAN": 60.57, "RPBE": 60.6, "PBEsol": 60.61}, "shifts": [{"from": "the substrate's own line", "eV": {"r²SCAN": -0.24, "RPBE": -0.21, "PBEsol": -0.19}, "initial-state_part_in_r²SCAN_eV": -0.46, "final-state_part_in_r²SCAN_eV": 0.22}], "in_r²SCAN": {"bader_charge_without_and_with_the_hole_e": [-0.2, -0.34], "correction_for_the_hole's_images_already_included_eV": 0.0}}, {"line": "Ir 4f7/2", "atom": "Ir7", "which_is": "surface Ir bonded to 9 Ir, and to Cl of the species", "atoms_like_it_with_itself": 2, "bond_lengths_ang": {"Ir": "2.68 to 2.77", "species Cl": [2.4]}, "height_over_the_clean_face's_outermost_heavy_atom_ang": 0.1, "binding_energy_eV": {"r²SCAN": 60.61, "RPBE": 60.6, "PBEsol": 60.61}, "shifts": [{"from": "the substrate's own line", "eV": {"r²SCAN": -0.2, "RPBE": -0.21, "PBEsol": -0.2}, "initial-state_part_in_r²SCAN_eV": -0.36, "final-state_part_in_r²SCAN_eV": 0.16}], "in_r²SCAN": {"bader_charge_without_and_with_the_hole_e": [0.1, -0.07], "correction_for_the_hole's_images_already_included_eV": 0.0}}], "agreement_of_the_functionals": {"shifts_whose_sign_they_agree_on": 7, "shifts_whose_sign_they_disagree_on": 0, "their_mean_span": "0.27 eV, or 9% of the shifts' mean size"}, "clean_face's_top_atoms'_binding_energies_in_r²SCAN_eV": ["Ir bonded to 9 Ir, 0.0 Å deep: 60.34", "Ir bonded to 12 Ir, 2.2 Å deep: 60.96"], "structure": {"about": "In Å, with z along the outward normal. The atoms with lines are numbered, and the rest of the species and the slab's nearest atoms follow.", "cell_ang": [[10.844, 0.0, 0.0], [-5.422, 9.391, 0.0], [0.0, 0.0, 22.0]], "atoms": ["W1 0.00 0.00 0.00", "Cl2 -0.06 -2.54 0.18", "Cl3 2.33 -0.51 0.28", "Cl4 -0.40 -0.23 2.28", "Ir5 1.80 -0.58 -2.06", "Ir6 -1.00 -0.60 -2.19", "Ir7 0.37 -2.95 -2.15", "Cl -2.23 1.20 0.18", "Cl 0.71 2.28 0.29", "Ir 0.41 1.82 -2.05", "Ir -2.36 1.78 -2.14", "Ir 0.41 0.22 -4.33", "Ir -2.30 0.22 -4.39", "Ir 0.40 -4.46 -4.36", "Ir -0.95 -2.13 -4.39", "Ir -3.68 -0.60 -2.23", "Ir 4.49 -0.57 -2.23", "Ir -0.96 -5.28 -2.22", "Ir -2.35 -2.92 -2.23", "Ir 1.75 -5.26 -2.21", "Ir 1.74 -2.12 -4.33", "Ir 3.14 -2.94 -2.22", "Ir 3.15 1.80 -2.24", "Ir 3.10 0.21 -4.38", "Ir -3.66 -5.24 -2.23", "Ir 4.46 -5.23 -2.22"]}, "run_times": ["the ground state of a slab in VASP, in PBEsol and then RPBE and then r²SCAN (70 atoms): 11,449 s on 16 vCPUs (Intel Xeon).", "the ground state of a slab in VASP, in r²SCAN and then RPBE and then PBEsol (70 atoms): 7,552 s on 16 vCPUs (Intel Xeon).", "a core hole of a slab in VASP, in PBEsol and then RPBE and then r²SCAN, 7 runs (70 atoms): 3,477 to 9,959 s each on 16 vCPUs (AMD EPYC, Intel Xeon).", "a core hole of a slab in VASP, in r²SCAN and then RPBE and then PBEsol, 3 runs (70 atoms): 5,349 to 6,704 s each on 16 vCPUs (AMD EPYC)."]}